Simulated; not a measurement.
{"formula": "Y2O2(O2)", "space_group": "C2/m", "property": "point defect", "of": {"defect": "Y vacancy"}, "method": {"name": "HSE06 supercell at one k-point, with the atoms held where r²SCAN left them after a search in PBEsol, and corrected for its size", "program": "VASP 6.6.1, with our DFT code for the band gap and the permittivities, and pydefect 0.10.1 for the correction", "known_error": "This sort of defect wasn't checked systematically, but donors' levels deeper than 0.1 eV were 0.3 eV from measured ones on average, and anion vacancies' 0.5 eV; it binds localised holes less deeply than our study in r²SCAN, by up to 2 eV in the widest gaps."}, "notes": ["Charges from +3 to −3 were calculated, in a supercell of 66 atoms whose images lie 9.6 Å apart. There, at one mean-value k-point, away from Γ, VASP relaxed 23 defect structures with PBEsol, and then, with r²SCAN, the best at each charge that the defect held. A relaxation stops, often at its first step in the second functional, once it is predicted to gain under 4 meV more in the first or 8 meV in the second, and that gain is counted. One that runs out of steps may have up to 50 meV left. The size correction (after Kumagai and Oba) uses a static permittivity of 10.9 to 12.3 by axis.", "The remaining notes are on the crystal's structure and ground state.", "The gap in r²SCAN is typically 20 to 30% too narrow, by our tests."], "caution": "Some of these results are doubtful; see the notes after them.", "structure": {"cell": {"a": 6.697, "b": 3.751, "c": 6.188, "beta": 96.79}, "sites": [["Y", "4i", 0.1875, 0, 0.2294], ["O", "4i", 0.1477, 0, 0.8546], ["O", "4i", 0.4104, 0, 0.559]], "relaxed_in": "r²SCAN", "starting_structure": "a calculated one from the Open Quantum Materials Database"}, "values": {"host_band_gap_eV": 5.74, "stable_charges": null, "transition_levels": [{"charges": "0/-1", "above_valence_band_eV": null, "below_conduction_band_eV": null}, {"charges": "-1/-2", "above_valence_band_eV": null, "below_conduction_band_eV": null}, {"charges": "-2/-3", "above_valence_band_eV": 1.89, "below_conduction_band_eV": 3.85}]}, "ground_state": {"method": "r²SCAN", "program": "our DFT code", "energy_above_hull_meV_per_atom": 1, "magnetic_order": "none"}, "notes_on_the_results": {"notes": ["VASP then ran HSE06 on two of the defect's structures and on the perfect cell, with the atoms held. Those are the states that were stable in r²SCAN or might become so, and the hybrid hasn't tested any other charge. The valence-band top is the perfect cell's highest level, moved by r²SCAN's step from its k-point to the true top, and the gap of 5.7 eV is HSE06's by our DFT code.", "As the Fermi level rises through the gap, the defect's charge seems to go from 0 to −1, then −2, then −3. (0/−1) isn't settled: at a charge of 0, a further hole may well be held like the one before it, but this method can't show by how much. (−1/−2) isn't settled: at a charge of −1, a further hole may well be held like the one before it, but this method can't show by how much. (−2/−3) lies 1.89 eV above the valence-band top and 3.85 eV below the conduction-band bottom. It isn't known whether the defect can turn positive.", "Counting from the valence-band top, the study from r²SCAN's energies, in the same gap, has (0/−1) not settled; (−1/−2) not settled; (−2/−3) at 2.38 eV. That study's energy at a charge of −2 isn't plain r²SCAN's, whose self-interaction tends to spread a carrier. The trapped hole's energy is taken from its orbital, as calculated in the same structure without that carrier. Not all of that study's levels are settled.", "At a charge of −2, with one unpaired electron and 90% of the atoms' spin on two O, its 7 nearest O (at first 2.24 to 2.42 Å away) move by 0.1 to 0.3 Å outwards. At a charge of −3, its 7 nearest O (at first 2.24 to 2.42 Å away) move about 0.2 Å outwards.", "At a charge of −2, HSE06 leaves a force of 0.7 eV/Å, net of any in the perfect cell, on an atom, so that state might gain up to some tenths of an eV by relaxing. With self-interaction taken out, the study in r²SCAN traps a hole 2.38 eV from the valence-band top, at a charge of −2. Methods can differ by half an eV or more on such a carrier, even on one structure.", "The study in r²SCAN has these doubts, which the hybrid hasn't tested. Two or more of the vacancy's holes can bond the anions around it in many ways, and the search began from few of those. In our tests on cations' vacancies a wider one lowered some states by over 1 eV, and changed the stable charges of 25 of 38, mostly by adding a positive one low in the gap. So at the charges that hold that many holes the energy may be too high, and a stable charge or a level may be missing or wrong.", "HSE06 often makes so wide a gap too narrow, by a few tenths of an eV or, in the widest, by over 2 eV, so levels may lie further from one edge or both than is given, and one just inside the true gap may be missed."]}, "run_times": {"this_property": ["Our DFT code, r²SCAN single point (6 atoms, 120 k-points): 5 s on 4 vCPUs (AMD EPYC).", "Our DFT code, HSE06 single point with band energies (6 atoms, 75 k-points, bands at 10 k-points): 27 s on 16 vCPUs (AMD EPYC).", "Our DFT code, r²SCAN single point with band energies (6 atoms, 240 k-points, bands at 4 k-points): 6 s on 4 vCPUs (AMD EPYC).", "Our DFT code, r²SCAN DFPT Γ-point phonons, permittivity and Born charges with their ground state (6 atoms, 120 k-points, further k-points of its own for the field's response): 9 s on 16 vCPUs (AMD EPYC).", "pydefect, finite-size charge corrections, 37 runs: 2 to 6 s each on 4 vCPUs, summing to 94 s.", "Its runs, timed or not, include those on the perfect crystal, and the semilocal search for the defect's structures."]}}